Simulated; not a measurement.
{"formula": "Cu3V2O8", "space_group": "P-1", "property": "Raman spectrum", "method": {"name": "harmonic modes at Γ, from force constants by displacements in r²SCAN", "program": "The DFT code, with our own scripts for the modes and their symmetries", "known_error": "In our tests on 11 magnets with a gap, ten of them with a U, half of 62 measured Raman lines were met within 1.2%, and nine in ten within 3.8%."}, "notes": ["Only a few kinds of bond are examined in naming a mode's motion, so it may also stretch others.", "Scattering by magnons is left out.", "The remaining notes are on the crystal's structure and ground state.", "r²SCAN can choose the wrong magnetic order, or give one to a crystal that really has none."], "caution": "The crystal's structure or ground state is in some doubt; see the notes after the results.", "structure": {"cell": {"a": 5.079, "b": 5.415, "c": 6.501, "alpha": 69.46, "beta": 87.89, "gamma": 68.81}, "sites": [["Cu", "1a", 0, 0, 0], ["Cu", "2i", 0.2636, 0.1872, 0.329], ["V", "2i", 0.3668, 0.3421, 0.7853], ["O", "2i", 0.1374, 0.6698, 0.6518], ["O", "2i", 0.2282, 0.1975, 0.0325], ["O", "2i", 0.3106, 0.6444, 0.167], ["O", "2i", 0.3796, 0.1396, 0.6222]], "relaxed_in": "r²SCAN", "starting_structure": "a measured one from the Crystallography Open Database"}, "values": {"lines_allowed_by_symmetry": 18, "strongest_line_cm-1": null, "strongest_line_percent_of_area": null, "strongest_line_efficiency_1e-9_per_cm_per_sr": null, "total_efficiency_1e-9_per_cm_per_sr": null, "lines": [{"frequency_cm-1": 76, "symmetry": "Ag", "kinetic_energy_and_motion": "Cu 86%"}, {"frequency_cm-1": 114, "symmetry": "Ag", "kinetic_energy_and_motion": "O 59%, V 21%, Cu 20%"}, {"frequency_cm-1": 148, "symmetry": "Ag", "kinetic_energy_and_motion": "V 44%, O 36%, Cu 20%; shifts VO₄ groups"}, {"frequency_cm-1": 168, "symmetry": "Ag", "kinetic_energy_and_motion": "O 53%, V 25%, Cu 22%"}, {"frequency_cm-1": 182, "symmetry": "Ag", "kinetic_energy_and_motion": "O 49%, Cu 34%, V 17%"}, {"frequency_cm-1": 213, "symmetry": "Ag", "kinetic_energy_and_motion": "O 71%, Cu 22%"}, {"frequency_cm-1": 250, "symmetry": "Ag", "kinetic_energy_and_motion": "O 57%, Cu 27%, V 15%"}, {"frequency_cm-1": 306, "symmetry": "Ag", "kinetic_energy_and_motion": "O 71%, V 19%"}, {"frequency_cm-1": 325, "symmetry": "Ag", "kinetic_energy_and_motion": "O 79%; bends VO₄ groups"}, {"frequency_cm-1": 353, "symmetry": "Ag", "kinetic_energy_and_motion": "O 56%, Cu 22%, V 21%"}, {"frequency_cm-1": 396, "symmetry": "Ag", "kinetic_energy_and_motion": "O 83%; bends VO₄ groups"}, {"frequency_cm-1": 423, "symmetry": "Ag", "kinetic_energy_and_motion": "O 77%; bends VO₄ groups"}, {"frequency_cm-1": 463, "symmetry": "Ag", "kinetic_energy_and_motion": "O 93%; bends VO₄ groups"}, {"frequency_cm-1": 533, "symmetry": "Ag", "kinetic_energy_and_motion": "O 94%; bends VO₄ groups"}, {"frequency_cm-1": 734, "symmetry": "Ag", "kinetic_energy_and_motion": "O 72%, V 27%; stretches V–O antisymmetrically"}, {"frequency_cm-1": 778, "symmetry": "Ag", "kinetic_energy_and_motion": "O 81%, V 19%; stretches V–O antisymmetrically"}, {"frequency_cm-1": 797, "symmetry": "Ag", "kinetic_energy_and_motion": "O 76%, V 24%; stretches V–O antisymmetrically"}, {"frequency_cm-1": 900, "symmetry": "Ag", "kinetic_energy_and_motion": "O 82%, V 18%; stretches V–O"}], "optical_modes_by_where_symmetry_allows_them": {"Raman": "18Ag", "infrared": "18Au"}}, "ground_state": {"method": "r²SCAN", "program": "dft", "energy_above_hull_meV_per_atom": 7, "magnetic_order": "antiferromagnetic"}, "notes_on_the_results": {"notes": ["The lines' areas aren't calculated. The DFT code gives a magnet's only in a GGA, and in PBEsol without a U this one has no gap, or almost none.", "A separate calculation of its harmonic spectrum, by frozen waves, found no imaginary mode at its own wavevectors.", "The remaining notes are on the crystal's structure and ground state.", "Another structure of this formula, a measured one (COD 9015127) in space group P2_1/c, lies 5 meV per atom below the crystal.", "Without a U, the gap in r²SCAN of a compound with moments on an open d shell can be several times too narrow."]}, "run_times": {"this_property": ["r²SCAN finite-difference Γ-point phonons with their ground state (26 atoms, 90 k-points, spin-polarised): 1.8 h on 16 vCPUs (AMD EPYC).", "PBEsol single point (26 atoms, 32 k-points, spin-polarised): 9 s on 16 vCPUs (AMD EPYC).", "Together these used 28 vCPU-hours."]}}